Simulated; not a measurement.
{"title": "Ligand's removal by a hydrogen atom, on α-cristobalite SiO₂(101) with 4.9 single silanols per nm²: first Al(iBu)₃ binds at O–H and loses iBu as isobutane; and in this step an H atom takes the grafted group's iBu, as isobutane", "sort": "ligand's removal by a hydrogen atom", "process": "Steps of this sort occur in a plasma's half-cycle of atomic layer deposition. These molecules and this surface are one of many combinations that were calculated for comparison, and need not be a working process.", "equation": "O–Al(iBu)₂* + H → O–Al(iBu)* + isobutane", "notation": "A star marks what is bound to the surface. The atoms before a grafted atom count the surface's hydrogens that its ligands have taken, and it may be bonded to more. iBu is isobutyl.", "surface": "α-cristobalite SiO₂(101) with 4.9 single silanols per nm², carrying the product of O–H* + Al(iBu)₃ → O–Al(iBu)₂* + isobutane. Its Al atom is bonded to one O and one OH of the face's own", "molecules": ["Al(iBu)₃, triisobutylaluminium (TIBA)", "H, hydrogen atom", "isobutane"], "series": [{"series": "on α-cristobalite SiO₂(101) with 4.9 single silanols per nm²: first AlL₃ binds at O–H and loses L as HL; and in this step an H atom takes the grafted group's L, as HL", "what_changes": "the ligand L", "here": "iBu"}], "method": {"slab": "The slab was cut from the bulk crystal, with two sheets of tetrahedra. Its lowest layers are held at the bulk's places, and their cut bonds are capped with H. Its top was annealed with the learned potential PET-MAD-S 1.6, and r²SCAN+rVV10 then chose among several forms. The cell has r²SCAN+rVV10's own lattice constants. For this record DFT relaxed all but the 40 held atoms of the slab's 138 (AlSi₃₂C₈H₃₃O₆₄), in a periodic cell of 12.86 by 12.86 Å at 99° (1.63 nm²) that is 25 Å high. Any DFT that went into making the slab beforehand, as for its lattice constants, was done in our DFT code, another plane-wave PAW code.", "dft": "Plane-wave PAW DFT in VASP 6.6.1, with a cutoff of 500 eV, the Γ point alone, Gaussian smearing of 0.01 eV and a dipole correction. Each gas is one molecule in a box, at the same cutoff. The PAW datasets are VASP's Al, C_GW_new, H_GW, O_GW_new and Si, whose projectors are applied in real space on slabs. Structures were converged on r²SCAN+rVV10's own forces, to 0.03 eV/Å unless a doubt says otherwise, by our optimiser, in which a learned potential only chooses the next point. Each energy is then a single point from a fresh start, with its total moment held at a whole number. Where a closed shell on a slab had orbitals that polarise easily, or a narrow gap, a start with opposed moments was tried too, and a triplet if that won, if the gap was narrow or, in r²SCAN+rVV10, if one atom had filled and empty levels close together. A molecule with a small gap was tried at other total moments. Other methods began from r²SCAN+rVV10's moments, and on a slab kept an open shell's total. The lowest state is given, and that search can miss a lower one. The values in HSE06-D3(BJ), rev-vdW-DF2 and RPBE are such single points on r²SCAN+rVV10's structures, and not those methods' own minima or saddles. RPBE has no dispersion term, so can put a state that dispersion binds, as it does a large adsorbed molecule, far too high. Short launches in RPBE start each run, seed its spins, and print the charges of r²SCAN+rVV10's orbitals, which they then hold still. Their energies and forces, of which VASP can warn, aren't used.", "search": "The radical was set down by rule at the 2 most open sites, and the path was sought in DFT from there. A wider search, with a learned potential, gave no path that DFT followed without other bonds changing. Each saddle has a negative curvature in DFT, and was followed down on both sides. Another path, or another reaction altogether, may exist.", "zero_point_terms": "They are harmonic, from the vibrations of 13 atoms at and around the reacting bonds, with all the others held. Each is for r²SCAN+rVV10's own states, and needn't suit a method whose value is between others. None is given for a value whose free molecule isn't wholly among those atoms. DFT's are from central differences of 0.03 Å, which soften the turning of an X–H, so that a free H₂'s or HF's reads up to about 200i cm⁻¹. "}, "known_errors": ["This sort of step hasn't been checked against measurements. Where 17 of our saddles' energies from the gas were set against experiments, mostly for small molecules on silicon and metals, r²SCAN+rVV10 was off by 0.38 eV on average (70% of their mean size), and too low in 16. On the same structures the error was 0.30 eV (55%) in rev-vdW-DF2, 0.28 eV (51%) in RPBE. These checks, and any counts of repeated searches, are from calculations in our DFT code, another code. On our DFT code's structures for 81 cases, VASP's barriers and energies differed from that code's by a mean 0.016 eV in r²SCAN+rVV10 (1.4% of their mean size), by 0.009 eV or less in HSE06-D3(BJ) and RPBE (under 1%), and by 0.031 eV in rev-vdW-DF2 (3%). In the 38 quickest of 64 cases that were repeated whole, r²SCAN+rVV10's values differed by a median 0.013 eV (1%). But three of those searches ended with another path or site, and had values up to fourfold, or 1.5 eV, apart.", "In our DFT code, a finer k-mesh moved barriers and reaction energies by under 0.01 eV on average (under 1%), and by 0.17 eV at most.", "Energies are electronic ones, extrapolated to no smearing, with no zero-point, thermal or entropy terms and no spin–orbit coupling. They hold for this slab and coverage, and the slab's size wasn't varied for this case."], "doubts": ["Some of these results are doubtful; see the notes after them."], "reacting_bonds": {"site_and_mechanism": "at the ligand's C", "bonds_to_form": ["H139–C129"], "bonds_to_break": ["Al112–C129"]}, "outcome": "One saddle was found on the path.", "values": [{"quantity": "barrier", "definition": "The energy of the saddle less that of the path's start. That minimum lies above the reactants apart in HSE06-D3(BJ), so there the rise from the gas is larger.", "eV": {"r²SCAN+rVV10": 0.68, "HSE06-D3(BJ)": 0.7, "rev-vdW-DF2": 0.54, "RPBE": 0.52}, "agreement": "The slab's 3 methods with dispersion span 0.16 eV, or 24% of r²SCAN+rVV10's value.", "zero_point_term_to_add_eV": {"r²SCAN+rVV10": 0.12}}, {"quantity": "saddle's energy from the gas", "definition": "The energy of the saddle less that of the reactants apart. It's negative where the saddle lies below the gas's level.", "eV": {"r²SCAN+rVV10": 0.58, "HSE06-D3(BJ)": 0.75, "rev-vdW-DF2": 0.43, "RPBE": 0.6}, "agreement": "The slab's 3 methods with dispersion agree on the sign, and span 0.32 eV, or 55% of r²SCAN+rVV10's value. RPBE, without dispersion, has the same sign as r²SCAN+rVV10.", "zero_point_term_to_add_eV": {"r²SCAN+rVV10": 0.13}}, {"quantity": "reverse barrier", "definition": "The energy of the saddle less that of the path's end.", "eV": {"r²SCAN+rVV10": 1.76, "HSE06-D3(BJ)": 1.87, "rev-vdW-DF2": 1.73, "RPBE": 1.98}, "agreement": "The slab's 3 methods with dispersion span 0.14 eV, or 8% of r²SCAN+rVV10's value.", "zero_point_term_to_add_eV": {"r²SCAN+rVV10": -0.17}}, {"quantity": "largest rise", "definition": "Each method's own largest rise from one state to a later one, between the reactants and the products, among the states that it calculated. In r²SCAN+rVV10 it's from the path's start to the saddle.", "eV": {"r²SCAN+rVV10": 0.68, "HSE06-D3(BJ)": 0.75, "rev-vdW-DF2": 0.54, "RPBE": 0.6}, "agreement": "The slab's 3 methods with dispersion span 0.21 eV, or 31% of r²SCAN+rVV10's value.", "zero_point_term_to_add_eV": {"r²SCAN+rVV10": 0.12}}, {"quantity": "adsorption energy", "definition": "The energy of the path's start less that of the reactants apart. It's negative where the gas binds, before it reacts. That state is only where the aimed path led.", "eV": {"r²SCAN+rVV10": -0.1, "HSE06-D3(BJ)": 0.04, "rev-vdW-DF2": -0.11, "RPBE": 0.07}, "agreement": "The slab's 3 methods with dispersion disagree on the sign, and span 0.15 eV. RPBE, without dispersion, has the opposite sign to r²SCAN+rVV10.", "zero_point_term_to_add_eV": {"r²SCAN+rVV10": 0.01}}, {"quantity": "reaction energy", "definition": "The energy of the products apart less that of the reactants apart. It's negative where the step releases energy. The surface after was relaxed from this path's end, and may not be in its lowest form.", "eV": {"r²SCAN+rVV10": -0.88, "HSE06-D3(BJ)": -0.8, "rev-vdW-DF2": -1.01, "RPBE": -1.58}, "agreement": "The slab's 3 methods with dispersion agree on the sign, and span 0.21 eV, or 24% of r²SCAN+rVV10's value. RPBE, without dispersion, has the same sign as r²SCAN+rVV10."}, {"quantity": "reaction energy before anything leaves", "definition": "The energy of the path's end less that of the reactants apart.", "eV": {"r²SCAN+rVV10": -1.18, "HSE06-D3(BJ)": -1.12, "rev-vdW-DF2": -1.3, "RPBE": -1.39}, "agreement": "The slab's 3 methods with dispersion agree on the sign, and span 0.18 eV, or 15% of r²SCAN+rVV10's value. RPBE, without dispersion, has the same sign as r²SCAN+rVV10.", "zero_point_term_to_add_eV": {"r²SCAN+rVV10": 0.3}}, {"quantity": "desorption energy of what leaves", "definition": "The energy of the products apart less that of the path's end. It includes the surface's relaxation afterwards, and no barrier to it was searched for.", "eV": {"r²SCAN+rVV10": 0.3, "HSE06-D3(BJ)": 0.32, "rev-vdW-DF2": 0.29, "RPBE": -0.19}, "agreement": "The slab's 3 methods with dispersion agree on the sign, and span 0.03 eV, or 10% of r²SCAN+rVV10's value. RPBE, without dispersion, has the opposite sign to r²SCAN+rVV10."}], "rate_constants": {"about": "log₁₀ of rates in s⁻¹ over one saddle at one site, by harmonic transition-state theory. Each takes its method's energies, and r²SCAN+rVV10's quantum vibrations of the atoms that the zero-point terms cover, with those under 50 cm⁻¹ raised to that. The spread is that of the methods with dispersion. It isn't the whole error, since tunnelling, other paths, anharmonic motion and the other atoms' entropy are left out. None is given where a barrier is too low for the theory, or from a molecule that the method binds by under 3kT. They haven't been checked against measurements, and aren't rates of growth or etching.", "tables": [{"of": "From the gas over the saddle. It's for a free site and an ideal gas at 1 Torr, and holds while adsorbed molecules mostly desorb again. None is given where they would mostly fill the site.", "rates": [{"celsius": 100, "log10_per_second": {"r²SCAN+rVV10": -4.5, "HSE06-D3(BJ)": -6.7, "rev-vdW-DF2": -2.5, "RPBE": -4.7}, "spread_in_decades": 4.2}, {"celsius": 200, "log10_per_second": {"r²SCAN+rVV10": -2.6, "HSE06-D3(BJ)": -4.3, "rev-vdW-DF2": -1.0, "RPBE": -2.7}, "spread_in_decades": 3.3}, {"celsius": 300, "log10_per_second": {"r²SCAN+rVV10": -1.3, "HSE06-D3(BJ)": -2.8, "rev-vdW-DF2": 0.0, "RPBE": -1.5}, "spread_in_decades": 2.8}, {"celsius": 400, "log10_per_second": {"r²SCAN+rVV10": -0.5, "HSE06-D3(BJ)": -1.7, "rev-vdW-DF2": 0.6, "RPBE": -0.6}, "spread_in_decades": 2.3}]}, {"of": "From the path's start over the saddle. The molecule can desorb instead, so this doesn't rank gases by how readily they react.", "rates": [{"celsius": 100, "log10_per_second": {"r²SCAN+rVV10": null, "HSE06-D3(BJ)": null, "rev-vdW-DF2": 3.3, "RPBE": null}}]}, {"of": "Backwards from the path's end over the saddle. The molecule can desorb instead, so this doesn't rank gases by how readily they react.", "rates": [{"celsius": 100, "log10_per_second": {"r²SCAN+rVV10": -9.4, "HSE06-D3(BJ)": -10.8, "rev-vdW-DF2": -9.0, "RPBE": null}, "spread_in_decades": 1.8}, {"celsius": 200, "log10_per_second": {"r²SCAN+rVV10": -4.8, "HSE06-D3(BJ)": -6.0, "rev-vdW-DF2": -4.5, "RPBE": null}, "spread_in_decades": 1.5}, {"celsius": 300, "log10_per_second": {"r²SCAN+rVV10": -1.8, "HSE06-D3(BJ)": -2.8, "rev-vdW-DF2": -1.6, "RPBE": null}, "spread_in_decades": 1.2}, {"celsius": 400, "log10_per_second": {"r²SCAN+rVV10": 0.3, "HSE06-D3(BJ)": -0.5, "rev-vdW-DF2": 0.5, "RPBE": null}, "spread_in_decades": 1.0}]}]}, "notes": ["Where two minima follow each other on the path, the saddle between them wasn't located. They can differ in conformation or in bonding.", "HSE06-D3(BJ)'s exact exchange is on VASP's coarser grid (PRECFOCK = Fast). "], "states": {"about": "All of these are r²SCAN+rVV10's, unless a key names another method. An atom's number is its place in the cell, and a bonded neighbour is any atom within about 1.3 times the sum of the covalent radii, which at a saddle can be a mere contact. Energies count from the surface before the step, with any arriving gas far away. An imaginary wavenumber is from DFT's curvature along a direction that the optimiser's model gave, so its size is roughly a lower limit. Stiff vibrations are the harmonic ones above 1300 cm⁻¹, of the atoms around the reacting bonds alone. An atom's moment is that within its Voronoi cell. A slab's gap and edges are those of the whole thin slab at its k-points, surface states and underside included, so they aren't the material's own. Where a molecule has no bound empty level, its LUMO is a state of its box. The dipole is the whole cell's, and is positive where its positive end is on top. Bader's charges are from VASP's smooth valence density, in basins that critic2 found, and in tests lay up to 0.23 e from those of our DFT code (about 6% of Si's, and 10% of H's). ", "in_order": [{"state": "the surface before the step", "is": "a minimum", "lengths_Å": {"Al112–C129": 1.97}, "bonded_neighbours_Å": {"Al112": "O98 1.75, O104 2.01, C129 1.97, C116 1.97", "C129": "H138 1.10, H137 1.10, C127 1.54, Al112 1.97"}, "bader_charges_e": {"Al112": 2.36, "C129": -0.65}, "gap_eV": {"r²SCAN+rVV10": 4.28, "HSE06-D3(BJ)": 5.1}, "band_edges_from_the_vacuum_eV": {"r²SCAN+rVV10": {"highest_filled": -5.92, "lowest_empty": -1.64}, "HSE06-D3(BJ)": {"highest_filled": -6.52, "lowest_empty": -1.42}}, "dipole_e_Å": -0.13}, {"state": "the arriving gas", "is": "an atom of H", "bonded_neighbours_Å": {"H139": "none"}, "bader_charges_e": {"H139": 0.0}, "moments_muB": {"molecule": 1.0, "H139": 1.0}}, {"state": "the path's start", "is": "a minimum", "energy_eV": -0.1, "lengths_Å": {"H139–C129": 2.57, "Al112–C129": 1.97}, "bonded_neighbours_Å": {"Al112": "O98 1.75, O104 2.01, C116 1.97, C129 1.97", "C129": "H137 1.10, H138 1.14, C127 1.53, Al112 1.97", "H139": "none"}, "bader_charges_e": {"Al112": 2.36, "C129": -0.68, "H139": -0.05}, "moments_muB": {"cell": 1.0, "H139": 0.77, "C129": 0.12}, "gap_eV": {"r²SCAN+rVV10": 2.72, "HSE06-D3(BJ)": 3.65}, "dipole_e_Å": -0.13}, {"state": "intermediate 1", "is": "a minimum", "energy_eV": -0.07, "lengths_Å": {"H139–C129": 2.43, "Al112–C129": 1.98}}, {"state": "the saddle", "is": "a saddle", "energy_eV": 0.58, "lengths_Å": {"H139–C129": 1.44, "Al112–C129": 2.2}, "angles_deg": {"Al112–C129–H139": 154}, "imaginary_wavenumber_per_cm": 796, "bonded_neighbours_Å": {"Al112": "O98 1.74, O104 1.98, C116 1.97, C129 2.20", "C129": "H137 1.09, H138 1.09, C127 1.54, Al112 2.20", "H139": "none"}, "bader_charges_e": {"Al112": 2.25, "C129": -0.56, "H139": -0.17}, "moments_muB": {"cell": 1.0, "H139": 0.32, "Al112": 0.2}, "gap_eV": {"r²SCAN+rVV10": 1.32, "HSE06-D3(BJ)": 1.71}, "dipole_e_Å": 0.08}, {"state": "the path's end", "is": "a minimum", "energy_eV": -1.18, "lengths_Å": {"H139–C129": 1.1, "Al112–C129": 4.52}, "bonded_neighbours_Å": {"Al112": "O98 1.76, O104 2.01, C116 1.98", "C129": "H138 1.10, H139 1.10, H137 1.10, C127 1.53", "H139": "C129 1.10"}, "bader_charges_e": {"Al112": 1.66, "C129": 0.06, "H139": 0.01}, "moments_muB": {"cell": 1.0, "Al112": 0.62}, "gap_eV": {"r²SCAN+rVV10": 2.05, "HSE06-D3(BJ)": 2.45}, "dipole_e_Å": -0.01}, {"state": "the surface after the step", "is": "a minimum", "stiff_vibrations_per_cm": [1462, 2901, 2986, 3531], "bonded_neighbours_Å": {"Al112": "O98 1.75, O104 2.01, C116 1.98"}, "bader_charges_e": {"Al112": 1.65}, "moments_muB": {"cell": 1.0, "Al112": 0.65}, "gap_eV": {"r²SCAN+rVV10": 1.99, "HSE06-D3(BJ)": 2.44}, "band_edges_from_the_vacuum_eV": {"r²SCAN+rVV10": {"highest_filled": -4.24, "lowest_empty": -2.25}, "HSE06-D3(BJ)": {"highest_filled": -4.55, "lowest_empty": -2.11}}, "dipole_e_Å": -0.08}, {"state": "the leaving gas", "is": "a molecule of C₄H₁₀", "lengths_Å": {"H139–C129": 1.09}, "stiff_vibrations_per_cm": [1330, 1393, 1485, 1487, 2992, 3011, 3082, 3092], "bonded_neighbours_Å": {"C129": "H137 1.09, H139 1.09, H138 1.10, C127 1.52", "H139": "C129 1.09"}, "bader_charges_e": {"C129": 0.1, "H139": -0.03}, "homo_lumo_gap_eV": {"r²SCAN+rVV10": 7.72, "HSE06-D3(BJ)": 8.12}}]}, "structures": {"about": "Positions in Å of the reacting groups and the atoms that hold them, with the vacuum along +z. The slab is periodic in its plane, so two bonded atoms may be printed a cell apart. The minima and saddles are r²SCAN+rVV10's.", "the path's start": "O98 1.63 11.28 13.85; O104 4.59 11.43 14.06; Al112 2.86 11.40 15.09; C116 2.86 13.17 15.96; C126 3.06 7.26 16.47; C127 2.49 8.47 15.73; C128 0.98 8.56 15.96; C129 3.17 9.78 16.15; H130 2.57 6.33 16.15; H131 4.13 7.16 16.28; H132 2.91 7.37 17.55; H133 2.66 8.31 14.66; H134 0.53 9.38 15.39; H135 0.48 7.63 15.65; H136 0.76 8.72 17.02; H137 2.97 9.96 17.22; H138 4.30 9.62 16.14; H139 5.71 9.42 16.30", "the saddle": "O98 1.63 11.30 13.81; O104 4.61 11.33 14.03; Al112 2.89 11.43 15.01; C116 2.98 13.19 15.90; C126 0.88 8.25 15.96; C127 1.90 9.14 16.67; C128 2.35 8.55 18.00; C129 3.12 9.38 15.76; H130 0.00 8.10 16.59; H131 0.55 8.71 15.03; H132 1.32 7.28 15.72; H133 1.40 10.09 16.90; H134 3.05 9.22 18.52; H135 1.50 8.39 18.66; H136 2.86 7.59 17.85; H137 4.09 9.65 16.18; H138 3.01 9.30 14.68; H139 3.58 8.01 15.68", "the path's end": "O98 1.69 11.21 13.89; O104 4.67 11.36 14.04; Al112 2.96 11.35 15.10; C116 2.93 13.21 15.78; C126 0.61 6.90 16.69; C127 2.08 7.13 17.04; C128 2.52 6.24 18.20; C129 2.96 6.89 15.82; H130 -0.03 7.09 17.56; H131 0.29 7.55 15.88; H132 0.45 5.86 16.37; H133 2.20 8.18 17.34; H134 3.57 6.42 18.47; H135 1.91 6.42 19.09; H136 2.42 5.18 17.93; H137 4.01 7.08 16.06; H138 2.64 7.54 14.99; H139 2.89 5.85 15.47"}, "notes_on_the_results": {"doubts": ["Another proposed path, which might be lower, came to nothing in DFT. The path has a hump, at which no saddle was found."]}, "run_times": ["search for the lowest product with the learned potential PET-MAD and D3(BJ), 2 runs (139 to 152 atoms): 556 to 1,120 s each on 16 vCPUs (AMD EPYC).", "first guesses at the step's saddles with the learned potential PET-MAD and D3(BJ) (152 atoms): 683 s on 16 vCPUs (AMD EPYC).", "relaxations with a learned potential, and not DFT (138 atoms): 55 s on one shared H100.", "checks of the proposed structures with the learned potential PET-MAD and D3(BJ) (152 atoms): 105 s on 8 vCPUs (AMD EPYC).", "r²SCAN+rVV10 relaxation in VASP, with the learned potential PET-MAD choosing the steps (112 atoms): 765 s on 16 vCPUs (AMD EPYC).", "r²SCAN+rVV10 single point in VASP, after a rough start in RPBE, 14 runs (112 to 139 atoms): 283 to 606 s each on 32 vCPUs (AMD EPYC, Intel Xeon).", "r²SCAN+rVV10 relaxation of a molecule in VASP, with the learned potential PET-MAD choosing the steps, 6 runs (1 to 40 atoms): 104 to 8,448 s each on 8 vCPUs (AMD EPYC).", "r²SCAN+rVV10 single point of a molecule in VASP, after a rough start in RPBE, 4 runs (1 to 40 atoms): 120 to 541 s each on 8 vCPUs (AMD EPYC, Intel Xeon).", "r²SCAN+rVV10 relaxation in VASP, with the learned potential PET-MAD choosing the steps, 9 runs (125 to 138 atoms): 436 to 8,009 s each on 32 vCPUs (AMD EPYC, Intel Xeon).", "search for the step's paths with the learned potential PET-MAD and D3(BJ) (139 atoms): 11,536 s on 16 vCPUs (AMD EPYC).", "rev-vdW-DF2 single point of a molecule in VASP, after a rough start in RPBE, 2 runs (1 to 14 atoms): 51 to 63 s each on 8 vCPUs (AMD EPYC, Intel Xeon).", "RPBE single point of a molecule in VASP, after a rough start in RPBE, 2 runs (1 to 14 atoms): 31 to 33 s each on 8 vCPUs (AMD EPYC, Intel Xeon).", "HSE06-D3(BJ) single point of a molecule in VASP, after a rough start in RPBE, 2 runs (1 to 14 atoms): 40 to 44 s each on 8 vCPUs (AMD EPYC, Intel Xeon).", "rev-vdW-DF2 single point in VASP, after a rough start in RPBE, 6 runs (125 to 139 atoms): 149 to 678 s each on 16 vCPUs (AMD EPYC, Intel Xeon).", "RPBE single point in VASP, after a rough start in RPBE, 6 runs (125 to 139 atoms): 148 to 463 s each on 16 vCPUs (AMD EPYC, Intel Xeon).", "HSE06-D3(BJ) single point in VASP, after a rough start in RPBE, 6 runs (125 to 139 atoms): 483 to 1,871 s each on 32 vCPUs (AMD EPYC, Intel Xeon).", "r²SCAN+rVV10 force constants by finite differences in VASP, 6 runs (125 to 139 atoms): 5,812 to 16,165 s each on 32 vCPUs (AMD EPYC, Intel Xeon).", "r²SCAN+rVV10 force constants by finite differences in VASP, 2 runs (1 to 14 atoms): 332 to 1,075 s each on 8 vCPUs (AMD EPYC).", "r²SCAN+rVV10 search for saddles and their ends in VASP, with the learned potential PET-MAD choosing the steps (139 atoms): 36,298 s on 32 vCPUs (Intel Xeon)."]}